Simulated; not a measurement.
{"formula": "Ba4Sr2La2Co4O15", "space_group": "Cc", "property": "magnetic ground state among collinear orders", "method": {"name": "r²SCAN+U (U = 2.3 eV on Co)", "program": "dft", "known_error": "On oxides and halides with a U in our tests, it told rightly whether a magnet has a net moment or is an antiferromagnet in 158 of 184, missed measured ordered moments by 0.3 μB on average, and gave an order to 10 of 11 that really have none. Its competing phases and elements may have used any of our builds. Put on one zero, their energies agreed within 0.13 meV per atom in nine of ten, but about one magnetic run in fifty ended in another state."}, "notes": ["The moments are spins alone, and a site's is that within a sphere whose radius is about 0.4 of its atom's shortest bond.", "A label such as Co1 counts that element's sites, in the structure's order.", "In our tests on oxides, the gap in r²SCAN with a U missed measured ones by 0.5 eV on average, and was about as often too wide as too narrow."], "caution": "Some of these results are doubtful; see the notes after them.", "structure": {"cell": {"a": 11.759, "b": 20.422, "c": 6.896, "beta": 90.67}, "sites": [["Ba", "4a", 0, 0.0859, 0], ["Ba", "4a", 0.0182, 0.4128, 0.4916], ["Ba", "4a", 0.2629, 0.1745, 0.4997], ["Ba", "4a", 0.2626, 0.3331, 0.1824], ["Sr", "4a", 0.2603, -0.0001, 0.6765], ["Sr", "4a", 0.4747, 0.2616, 0.8384], ["La", "4a", 0.0457, 0.2619, 0.8391], ["La", "4a", 0.2599, 0.4769, 0.8329], ["Co", "4a", 0.0203, 0.4124, 0.0002], ["Co", "4a", 0.2607, 0.1739, 0.0061], ["Co", "4a", 0.262, 0.3326, 0.6434], ["Co", "4a", 0.5001, 0.411, 0.0028], ["O", "4a", 0.0349, 0.1623, 0.6427], ["O", "4a", 0.1182, 0.0418, 0.4122], ["O", "4a", 0.1205, 0.4705, 0.1314], ["O", "4a", 0.1327, 0.3773, 0.83], ["O", "4a", 0.1328, 0.1949, 0.1389], ["O", "4a", 0.1423, 0.2934, 0.5098], ["O", "4a", 0.2593, 0.2479, 0.8343], ["O", "4a", 0.2637, 0.4163, 0.4962], ["O", "4a", 0.2715, 0.0911, 0.9128], ["O", "4a", 0.3831, 0.376, 0.8318], ["O", "4a", 0.3865, 0.2927, 0.4949], ["O", "4a", 0.3958, 0.1944, 0.1467], ["O", "4a", 0.3952, 0.0436, 0.4198], ["O", "4a", 0.3987, 0.4678, 0.1346], ["O", "4a", 0.4937, 0.1634, 0.6325]], "relaxed_in": "r²SCAN+U (U = 2.3 eV on Co)", "starting_structure": "a calculated one from the Materials Project"}, "values": {"magnetic_order": "ferrimagnetic", "kind_of_order_is_decided_in_this_method": false, "net_moment_μB_per_formula_unit": 8.0, "magnetisation_T": 0.23, "site_moments_μB": {"Co1": 2.74, "Co2": 2.74, "Co3": -2.84, "Co4": 2.74, "O1": 0.23, "O2": 0.26, "O3": 0.16, "O4": 0.11, "O5": 0.24, "O6": -0.25, "O7": 0.11, "O8": -0.12, "O9": 0.24, "O10": 0.07, "O11": -0.13, "O12": 0.16, "O13": 0.25, "O14": 0.17, "O15": 0.23}, "list_of_orders": [{"order": "spins opposed in all of the Co3–Co4 pairs at 4.09 Å, all of the Co2–Co3 pairs at 4.13 Å, all of the Co1–Co3 pairs at 4.16 Å, all of the Co1–Co2 pairs at 4.89 Å and none of the Co1–Co1 pairs at 4.97 Å", "energy_meV_per_magnetic_atom": -62}, {"order": "spins opposed in all of the Co3–Co4 pairs at 4.09 Å, all of the Co2–Co3 pairs at 4.13 Å, all of the Co1–Co3 pairs at 4.16 Å, none of the Co1–Co2 pairs at 4.89 Å and all of the Co1–Co1 pairs at 4.97 Å", "energy_meV_per_magnetic_atom": -62}, {"order": "the ground state's order (spins opposed in all of the Co3–Co4 pairs at 4.09 Å, all of the Co2–Co3 pairs at 4.13 Å, all of the Co1–Co3 pairs at 4.16 Å, none of the Co1–Co2 pairs at 4.89 Å and none of the Co1–Co1 pairs at 4.97 Å)", "energy_meV_per_magnetic_atom": -62}, {"order": "parallel spins", "energy_meV_per_magnetic_atom": 0}]}, "ground_state": {"method": "r²SCAN+U", "program": "dft", "energy_above_hull_meV_per_atom": 0}, "notes_on_the_results": {"notes": ["By their coarse meshes of k-points, the list's energies can be several meV off.", "The magnetic order is undecided, since the lowest states are too close to rank with confidence. One of them has opposed spins and no net moment, and the values are for another. Spins are opposed in all of the Co3–Co4 pairs at 4.05 Å and in all of the Co2–Co3 pairs at 4.09 Å. The pairs that O bridges at over 140° are Co–O–Co at 4.05 to 4.12 Å (176 to 178°), all opposed.", "No state is clearly lower than this one, of those found from 70 collinear starts. The list's distances and energies, per Co, are from rougher runs with fewer k-points, on the structure relaxed from parallel spins. With the two compared states relaxed and with the full k-points, this state lies 65 meV per Co below parallel spins. The list leaves out further states, from −61 up.", "The electrons with a U may settle in several states, and this is the lowest that a search found in this cell."]}}